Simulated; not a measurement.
{"series": "the step H in the O vacancy + H on a nearby anion → the vacancy + H₂, in a cell of charge +2, at the O vacancy of amorphous SiO₂ in a stack of amorphous SiO₂ on amorphous InGaZnO₄ (model 2), by its depth at interface 1, amorphous InGaZnO₄ under amorphous SiO₂", "what_changes": "its depth, and with it the local bonds and strain, which differ from site to site", "about": "These values are gathered from the members' own records, and the series may have further members that aren't given here. A pair of members is compared in the methods that have both. The methods disagree on it if two put it in opposite orders, each by more than any stated margin, and it's otherwise too close to tell if one is within that margin. Signs are counted likewise. A percentage is null where the mean size is within the margin. Agreement between methods doesn't show that they're right.", "quantities": [{"quantity": "the barrier from the start, in eV", "methods_and_checks": ["Plane-wave PAW DFT, with waves that fade out about a cutoff of 510 eV and end at 561, the one k-point (¼, ¼, ¼) and 0.01 eV of Gaussian smearing. A learned potential proposed each route, and r²SCAN and HSE06 each relaxed its ends and its elastic band, unless a member's note says otherwise. The other hybrids are single points on HSE06's path, and the other functionals on r²SCAN's. Each member has its own lowest route, so the partner atoms can differ, as well as what the series changes. A route has a start and an end. Each is this route's own local minimum, with the reactants or the products side by side, and their lowest form can lie well under it. Against 10 measured activation energies of H₂'s reaction with dangling bonds and of the H's loss, with zero-point terms, HSE06 was 0.35 eV off on average (16% of their size). That missed our marks, but beat predicting no change between like cases. The others' mean misses were: HISS 0.36 eV (17%), r²SCAN 0.39 eV (18%). At the Si and Ge of a channel, its barriers counted from H₂ in the gas were on average 0.33 eV too low (21%), and its energies to free an H atom 0.48 eV too high (18%). Some of the measured barriers count from H₂ dissolved in the oxide, which could move that first error by 0.1 eV (6%) either way. Those are all in Si, SiGe, SiC or SiO₂, and no other material's, passivant's or step's energy was checked."], "members": [{"member": "at a depth of -0.5 Å (O186, which was bonded to one In, one Si and one Zn)", "note": "In HSE06 the program warned that an end may lie above its minimum, which would make the barrier from it too low. In r²SCAN another route's start, with the reactants placed otherwise, lies 0.67 eV under this one's, so the barrier from there is that much higher. The two paths differ in whether In34–O192, In36–O87 and In36–O192 change, so some of the functionals' spread may come from that.", "HSE06": 1.06, "HISS": 1.02, "r²SCAN": 0.96}, {"member": "at a depth of 0.4 Å (O241, which was bonded to two In and one Si)", "note": "In r²SCAN the end lies under 0.03 eV below the top, and so is hardly a minimum.", "HSE06": 1.91, "HISS": 1.96, "r²SCAN": 1.82}], "agreement": {"margin": 0.05, "all methods": {"on_each_member's_sign": {"agree": 2, "disagree": 0}, "on_each_pair's_order": {"agree": 1, "disagree": 0}}, "HISS against HSE06": {"on_each_member's_sign": {"agree": 2, "disagree": 0}, "on_each_pair's_order": {"agree": 1, "disagree": 0}, "mean_difference": 0.005, "mean_absolute_difference_as_percent_of_the_mean_size": 3.0, "mean_absolute_difference_in_changes_between_members_as_percent_of_their_mean_size": 10.6}, "r²SCAN against HSE06": {"on_each_member's_sign": {"agree": 2, "disagree": 0}, "on_each_pair's_order": {"agree": 1, "disagree": 0}, "mean_difference": -0.095, "mean_absolute_difference_as_percent_of_the_mean_size": 6.4, "mean_absolute_difference_in_changes_between_members_as_percent_of_their_mean_size": 1.2}}}, {"quantity": "the reverse barrier, in eV", "methods_and_checks": ["Plane-wave PAW DFT, with waves that fade out about a cutoff of 510 eV and end at 561, the one k-point (¼, ¼, ¼) and 0.01 eV of Gaussian smearing. A learned potential proposed each route, and r²SCAN and HSE06 each relaxed its ends and its elastic band, unless a member's note says otherwise. The other hybrids are single points on HSE06's path, and the other functionals on r²SCAN's. Each member has its own lowest route, so the partner atoms can differ, as well as what the series changes. A route has a start and an end. Each is this route's own local minimum, with the reactants or the products side by side, and their lowest form can lie well under it. Against 10 measured activation energies of H₂'s reaction with dangling bonds and of the H's loss, with zero-point terms, HSE06 was 0.35 eV off on average (16% of their size). That missed our marks, but beat predicting no change between like cases. The others' mean misses were: HISS 0.36 eV (17%), r²SCAN 0.39 eV (18%). At the Si and Ge of a channel, its barriers counted from H₂ in the gas were on average 0.33 eV too low (21%), and its energies to free an H atom 0.48 eV too high (18%). Some of the measured barriers count from H₂ dissolved in the oxide, which could move that first error by 0.1 eV (6%) either way. Those are all in Si, SiGe, SiC or SiO₂, and no other material's, passivant's or step's energy was checked."], "members": [{"member": "at a depth of -0.5 Å (O186, which was bonded to one In, one Si and one Zn)", "note": "In HSE06 the program warned that an end may lie above its minimum, which would make the barrier from it too low. In r²SCAN another route's start, with the reactants placed otherwise, lies 0.67 eV under this one's, so the barrier from there is that much higher. The two paths differ in whether In34–O192, In36–O87 and In36–O192 change, so some of the functionals' spread may come from that.", "HSE06": 0.77, "HISS": 0.88, "r²SCAN": 0.8}, {"member": "at a depth of 0.4 Å (O241, which was bonded to two In and one Si)", "note": "In r²SCAN the end lies under 0.03 eV below the top, and so is hardly a minimum.", "HSE06": 0.0, "HISS": 0.01, "r²SCAN": 0.0}], "agreement": {"margin": 0.05, "all methods": {"on_each_member's_sign": {"agree": 1, "disagree": 0, "too_close_to_tell": 1}, "on_each_pair's_order": {"agree": 1, "disagree": 0}}, "HISS against HSE06": {"on_each_member's_sign": {"agree": 1, "disagree": 0, "too_close_to_tell": 1}, "on_each_pair's_order": {"agree": 1, "disagree": 0}, "mean_difference": 0.06, "mean_absolute_difference_as_percent_of_the_mean_size": 15.6, "mean_absolute_difference_in_changes_between_members_as_percent_of_their_mean_size": 13.0}, "r²SCAN against HSE06": {"on_each_member's_sign": {"agree": 1, "disagree": 0, "too_close_to_tell": 1}, "on_each_pair's_order": {"agree": 1, "disagree": 0}, "mean_difference": 0.015, "mean_absolute_difference_as_percent_of_the_mean_size": 3.9, "mean_absolute_difference_in_changes_between_members_as_percent_of_their_mean_size": 3.9}}}, {"quantity": "the reaction energy, in eV", "methods_and_checks": ["Plane-wave PAW DFT, with waves that fade out about a cutoff of 510 eV and end at 561, the one k-point (¼, ¼, ¼) and 0.01 eV of Gaussian smearing. A learned potential proposed each route, and r²SCAN and HSE06 each relaxed its ends and its elastic band, unless a member's note says otherwise. The other hybrids are single points on HSE06's path, and the other functionals on r²SCAN's. Each member has its own lowest route, so the partner atoms can differ, as well as what the series changes. A route has a start and an end. Each is this route's own local minimum, with the reactants or the products side by side, and their lowest form can lie well under it. Against 10 measured activation energies of H₂'s reaction with dangling bonds and of the H's loss, with zero-point terms, HSE06 was 0.35 eV off on average (16% of their size). That missed our marks, but beat predicting no change between like cases. The others' mean misses were: HISS 0.36 eV (17%), r²SCAN 0.39 eV (18%). At the Si and Ge of a channel, its barriers counted from H₂ in the gas were on average 0.33 eV too low (21%), and its energies to free an H atom 0.48 eV too high (18%). Some of the measured barriers count from H₂ dissolved in the oxide, which could move that first error by 0.1 eV (6%) either way. Those are all in Si, SiGe, SiC or SiO₂, and no other material's, passivant's or step's energy was checked."], "members": [{"member": "at a depth of -0.5 Å (O186, which was bonded to one In, one Si and one Zn)", "note": "In HSE06 the program warned that an end may lie above its minimum, which would make the barrier from it too low. In r²SCAN another route's start, with the reactants placed otherwise, lies 0.67 eV under this one's, so the barrier from there is that much higher. The two paths differ in whether In34–O192, In36–O87 and In36–O192 change, so some of the functionals' spread may come from that.", "HSE06": 0.3, "HISS": 0.14, "r²SCAN": 0.16}, {"member": "at a depth of 0.4 Å (O241, which was bonded to two In and one Si)", "note": "In r²SCAN the end lies under 0.03 eV below the top, and so is hardly a minimum.", "HSE06": 1.91, "HISS": 1.95, "r²SCAN": 1.82}], "agreement": {"margin": 0.05, "all methods": {"on_each_member's_sign": {"agree": 2, "disagree": 0}, "on_each_pair's_order": {"agree": 1, "disagree": 0}}, "HISS against HSE06": {"on_each_member's_sign": {"agree": 2, "disagree": 0}, "on_each_pair's_order": {"agree": 1, "disagree": 0}, "mean_difference": -0.06, "mean_absolute_difference_as_percent_of_the_mean_size": 9.0, "mean_absolute_difference_in_changes_between_members_as_percent_of_their_mean_size": 12.4}, "r²SCAN against HSE06": {"on_each_member's_sign": {"agree": 2, "disagree": 0}, "on_each_pair's_order": {"agree": 1, "disagree": 0}, "mean_difference": -0.115, "mean_absolute_difference_as_percent_of_the_mean_size": 10.4, "mean_absolute_difference_in_changes_between_members_as_percent_of_their_mean_size": 3.1}}}]}